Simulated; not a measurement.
{"formula": "Sc2Ru5InSi2", "space_group": "P4/mbm", "property": "electric field gradients and quadrupole couplings", "method": {"name": "r²SCAN", "program": "dft", "known_error": "In our tests on 74 crystals, 83 quadrupole couplings of various elements lay typically 10% from the measured ones, and within 25% four times in five, though small ones can be far off."}, "notes": ["The gradients are for atoms at rest. Vzz is the tensor's principal value of largest size. A coupling is the size of eQVzz/h, for the isotope's tabulated quadrupole moment Q (Stone, IAEA, INDC(NDS)-0833, 2021). A site's number counts its element's sites in the structure's order.", "Spin–orbit coupling is left out, which can move the gradients at and beside In. In our tests it moved some heavy elements' by next to nothing, and Bi's in Bi₂Se₃ by over half."], "caution": "Some of these results are doubtful; see the notes after them.", "structure": {"cell": {"a": 9.806, "c": 3.226}, "sites": [["Sc", "4g", 0.1727, 0.6727, 0], ["Ru", "2c", 0, 0.5, 0.5], ["Ru", "8j", 0.0711, 0.212, 0.5], ["In", "2a", 0, 0, 0], ["Si", "4g", 0.3731, 0.8731, 0]], "relaxed_in": "r²SCAN", "starting_structure": "a calculated one from the Alexandria database"}, "values": {"sites": {"Sc": {"Vzz_1e21_V_per_m2": -2.35, "asymmetry": 0.53, "isotope": "45Sc", "quadrupole_coupling_size_MHz": 12.5, "highest_NQR_line_MHz": 2.61}, "Ru1": {"Vzz_1e21_V_per_m2": 7.24, "asymmetry": 0.25, "isotope": "101Ru", "quadrupole_coupling_size_MHz": 80.5, "highest_NQR_line_MHz": 23.9}, "Ru2": {"Vzz_1e21_V_per_m2": -2.91, "asymmetry": 0.52, "isotope": "101Ru", "quadrupole_coupling_size_MHz": 32.4, "highest_NQR_line_MHz": 9.27}, "In": {"Vzz_1e21_V_per_m2": 5.05, "asymmetry": 0.0, "Vzz_axis": "along c", "isotope": "115In", "quadrupole_coupling_size_MHz": 94.3, "highest_NQR_line_MHz": 15.7}, "Si": {"Vzz_1e21_V_per_m2": 1.11, "asymmetry": 0.17}}}, "ground_state": {"method": "r²SCAN", "program": "dft", "energy_above_hull_meV_per_atom": 5, "magnetic_order": "none"}, "notes_on_the_results": {"notes": ["By Löwdin's projections, In's p orbital along the axis of Vzz holds 0.70 electrons, and the two across it 0.83 each on average. These counts move charge from anions to cations, so they compare only between sites with like neighbours, and to about 0.03 electron. In our tests an imbalance of under 0.2 electron followed the gradient poorly.", "At Sc, Ru1, Ru2 and Si, a coarser mesh of k-points may change the gradient by up to a quarter, or by 0.04 × 10²¹ V/m² where it is small."]}, "run_times": {"this_property": ["r²SCAN single point with electric field gradients, 2 runs (20 atoms): 12 s (288 k-points) and 20 s (600 k-points) on 16 vCPUs (AMD EPYC).", "r²SCAN single point (20 atoms, 288 k-points): 22 s on 16 vCPUs (AMD EPYC).", "Together these used 14 vCPU-minutes."]}}